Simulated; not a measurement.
{"step": "N2H4* → 2 NH2*", "covered_by": "(CH3)3CN*, 5 in the cell, or 3.0 a nm²", "face": "Mo(321)", "about": "Part of a network of reactions for the thermal atomic layer deposition of Mo on itself. The slab was cut from the crystal at rev-vdW-DF2's lattice (a = 3.149 Å), and is 8.2 Å thick, with its lowest 45% of atoms held. It has narrow (110) terraces, between close-packed steps. In rev-vdW-DF2's tests of this slab with Cl, CO and an adatom, a finer k-mesh than the energies' moved an energy of adsorption by up to 0.02 eV (0.9%), a wider cell (where the site was the same) by 0.010 eV (0.5%), and more held layers by 0.007 eV (0.4%), where the percentages are of those energies' mean size.", "method": "Plane-wave PAW DFT in our DFT code. rev-vdW-DF2 made the structures and vibrations, from starts that learned potentials proposed, and r²SCAN+rVV10, optB88-vdW and RPBE are single points on those structures. optB88-vdW is close kin to rev-vdW-DF2, so their agreement shows little. RPBE has no dispersion, so it binds large fragments too weakly, to the slab and to each other. A star marks what is adsorbed. Energies are electronic, with no zero-point energy unless they say so. PET-MAD ran with D3 dispersion. The slab is Mo99, with its lowest 45 atoms held, in a cell of 1.67 nm² by 27.5 Å, with a dipole correction. Its k-mesh is 2×2 shifted for structures and 2×2 shifted for energies, which are extrapolated from a Gaussian smearing of 0.2 eV. Each energy had a search for lower electronic states. rev-vdW-DF2's also tested for a magnet, and the other methods have spin only where it found one. In a bond or a structure the slab's atoms are marked (s) and the layer's (l), and z is from the slab's highest atom under the layer alone. Atoms count as bonded within 1.22 times the sum of their covalent radii plus 0.1 Å, and hollows of different stacking aren't told apart. Wavenumbers are with the slab held still, so by the reduced mass the stretch of a bond to one of its atoms is too low, by up to about half where that atom is much the lighter. The layer is held still too, so the stretch of a heavy atom's bond to one of its light atoms can be several times too low. The layer's copies are spectators, and whatever the equation names is added to them. Every structure has that same count, which stay whole on the slab but are arranged anew, and its energy is taken against the layer alone, as its own search arranged it, which needn't be the lowest way. What is added can squeeze the spectators into the rest of a small cell, which can cost more than on a wide face at this coverage. Only a metal atom that is added, bare or in a complex, may bond to spectators, and not if one of its ligands is their like. Any other bond to one counts as another species, and so as another step. Whether such a layer would form, or last at a process's temperature, isn't tested here. Each reactant and product is at its lowest found, in a cell of its own with the whole layer.", "the_layer_alone_in_rev-vdW-DF2": {"copies_by_their_bonds": {"N to 3 Mo": 4, "N to 2 Mo": 1}}, "search": "The learned potential PET-MAD began 18 scans and 40 guesses with the bonds half made, tried tops in 112 further arrangements of the spectators, and refined the lowest. DFT tried 3 of its lowest paths, and a lower one may exist. Moves between sites, of the spectators too, are taken to be faster than the step.", "known_errors": ["Against 15 barriers of small molecules on Ru, Rh, Ir and NiAl, derived from measurements (three are those of functionals that match molecular beams, one of them RPBE), the mean absolute error was 0.41 eV (46% of the mean size) in rev-vdW-DF2, 0.50 (55%) in r²SCAN+rVV10, 0.35 (39%) in optB88-vdW and 0.16 (18%) in RPBE. On average rev-vdW-DF2 put the 7 from the gas 0.56 eV (77%) too low, the 5 splittings on the surface 0.29 eV (31%) too low and the 3 recombinations 0.28 eV (22%) too high. In rev-vdW-DF2, 29 differences between them of over 0.2 eV (0.87 on average) were 58% off, and 86% had the right sign. So rev-vdW-DF2 missed our pass mark (0.2 eV and 25%, with differences under 50% off and 85% right in sign). RPBE met it. Trends between faces are barely tested. No measured case had a halogen, a precursor or a large ligand, or was on Mo or a silicide.", "That check is of clean faces. Among spectators only two values were checked, water's binding among O on Ru and CO's barrier to burning among O on Rh (with 0.44 of a layer, against the measured 0.5), and the mean absolute error was 0.18 eV (20% of the mean size) in rev-vdW-DF2, 0.33 (37%) in r²SCAN+rVV10, 0.18 (21%) in optB88-vdW and 0.27 (30%) in RPBE. These are too few for a pass.", "A lower arrangement may exist. A fragment that is no step's reactant has seldom had such a start.", "Of 161 random states and tops on covered faces, a search twice as long from another seed found one lower by over 0.1 eV for 29 (18%), by 1.12 eV at most, and only a higher one for 25. It found one for 1 of the 2 that had none.", "In 14 random cases with no spin in the narrower cells, VASP's r²SCAN+rVV10 gave the saddles' heights over their two ends within 0.008 eV of this program's on average (1.0% of their mean size), and 0.04 eV at worst."], "outcome": "The top is a saddle that was converged on DFT's forces, with a negative curvature along its mode. DFT relaxations from its two sides gave the structures before and after it. Those could stop at 0.05 eV/Å, so either may be a shelf and no true minimum.", "top_above_the_reactants_eV": {"covered": {"rev-vdW-DF2": 0.22, "r²SCAN+rVV10": 0.29, "optB88-vdW": 0.16, "RPBE": 0.4, "range": "0.24 eV, 90% of their mean size (0.13 eV without RPBE)"}, "clean": {"rev-vdW-DF2": 0.15, "r²SCAN+rVV10": 0.21, "optB88-vdW": 0.12, "RPBE": 0.12}}, "top_above_the_free_molecule_eV": {"covered": {"rev-vdW-DF2": -1.39, "r²SCAN+rVV10": -1.5, "optB88-vdW": -1.47, "RPBE": -0.09, "range": "1.41 eV, 127% of their mean size (0.11 eV without RPBE)", "signs": "agree"}, "clean": {"rev-vdW-DF2": -1.72, "r²SCAN+rVV10": -1.85, "optB88-vdW": -1.73, "RPBE": -1.02}}, "top_above_the_products_eV": {"covered": {"rev-vdW-DF2": 3.55, "r²SCAN+rVV10": 3.91, "optB88-vdW": 3.51, "RPBE": 3.78, "range": "0.40 eV, 11% of their mean size (0.40 eV without RPBE)"}, "clean": {"rev-vdW-DF2": 3.62, "r²SCAN+rVV10": 3.94, "optB88-vdW": 3.64, "RPBE": 3.62}}, "reaction_energy_eV": {"covered": {"rev-vdW-DF2": -3.32, "r²SCAN+rVV10": -3.62, "optB88-vdW": -3.35, "RPBE": -3.38, "range": "0.30 eV, 9% of their mean size (0.30 eV without RPBE)", "signs": "agree"}, "clean": {"rev-vdW-DF2": -3.47, "r²SCAN+rVV10": -3.73, "optB88-vdW": -3.52, "RPBE": -3.5}}, "rise_of_the_top_from_the_clean_face_eV": {"rev-vdW-DF2": 0.33, "r²SCAN+rVV10": 0.35, "optB88-vdW": 0.26, "RPBE": 0.92, "range": "0.66 eV, 142% of their mean size (0.09 eV without RPBE)", "signs": "agree"}, "rates": {"about": "By transition-state theory, at kT/h over the highest in free energy of the top and the two sides, with no tunnelling, diffusion or count of equivalent paths. Where two fragments meet, a constant is per site, and is to be multiplied by both coverages. The adsorbate's atoms vibrate harmonically on a rigid slab, with imaginary modes and those under 50 cm⁻¹ raised to that, which understates the entropy of what is loosely bound. They leave out the layer's own vibrations and the entropy of its arrangements.", "°C": [200, 300, 400], "forward": {"rev-vdW-DF2_zero_point_change_to_the_top_eV": -0.08, "rev-vdW-DF2_prefactor_over_the_top_at_300_°C_per_s": "1.6e+13", "log10_rate_constant_per_s": {"rev-vdW-DF2": [11.7, 12.0, 12.2], "r²SCAN+rVV10": [10.9, 11.4, 11.7], "optB88-vdW": [12.3, 12.6, 12.7], "RPBE": [9.8, 10.5, 11.0], "range": [2.5, 2.1, 1.7], "range_without_RPBE": [1.4, 1.2, 1.0]}}, "backward": {"rev-vdW-DF2_zero_point_change_to_the_top_eV": 0.01, "rev-vdW-DF2_prefactor_over_the_top_at_300_°C_per_s": "1.7e+13", "log10_rate_constant_per_s": {"rev-vdW-DF2": [-24.7, -18.1, -13.4], "r²SCAN+rVV10": [-28.6, -21.3, -16.1], "optB88-vdW": [-24.3, -17.7, -13.1], "RPBE": [-27.2, -20.1, -15.1], "range": [4.3, 3.6, 3.0], "range_without_RPBE": [4.3, 3.6, 3.0]}}, "from_the_gas": {"about": "Of an ideal gas that is trapped at every collision, and then either leaves or takes this step, on 15 sites a nm². It assumes a free way to where the path begins, which may be a ready hole in the layer, so the real chance may be orders of magnitude lower.", "collisions_per_site_and_s_at_10_Pa": [14000.0, 13000.0, 12000.0], "log10_chance_per_collision_if_the_way_in_is_free": {"rev-vdW-DF2": [0.0, 0.0, 0.0], "r²SCAN+rVV10": [0.0, 0.0, 0.0], "optB88-vdW": [0.0, 0.0, 0.0], "RPBE": [-3.1, -3.1, -3.2], "range": [3.1, 3.1, 3.2], "range_without_RPBE": [0.0, 0.0, 0.0]}}}, "in_rev-vdW-DF2": {"apart": {"N2H4*": "N to 1 Mo (×2)", "NH2*": "N to 2 Mo"}, "along_the_path": {"before": {"eV_against_the_top_on_the_structures_mesh": -0.13, "parting_N1–N4_Å": 1.47, "bonded": "N to 1 Mo (×2)"}, "top": {"eV_against_the_top_on_the_structures_mesh": 0.0, "parting_N1–N4_Å": 1.69, "bonded": "N to 1 Mo (×2)"}, "after": {"eV_against_the_top_on_the_structures_mesh": -2.98, "parting_N1–N4_Å": 2.86, "bonded": "N to 2 Mo (×2)"}}, "at_the_top": {"bonds_to_the_slab_Å": {"N1–Mo(s)": [2.19], "N4–Mo(s)": [2.19]}, "own_bonds_Å": {"N1–H2": 1.03, "N1–H3": 1.03, "N1–N4": 1.69, "N4–H5": 1.03, "N4–H6": 1.03}, "bader_charge_e": -0.12, "bader_charges_e": {"N1": -0.82, "H2": 0.37, "H3": 0.39, "N4": -0.81, "H5": 0.37, "H6": 0.39}, "work_function_eV": {"the_layer_alone": 3.45, "with_it": 3.07}, "wavenumbers_cm-1": "533i 103 163 172 370 386 420 477 926 970 1013 1053 1444 1480 3291 3297 3392 3398", "to_the_nearest_spectators_Å": ["H6–H(l) 2.10", "H5–H(l) 2.14", "H3–H(l) 2.40"], "structure_Å": "N1 0.00 0.00 1.93; H2 0.02 -0.57 2.78; H3 -0.72 0.72 2.04; N4 1.47 0.84 1.91; H5 1.95 0.52 2.76; H6 1.19 1.82 2.05; Mo(s) -0.05 -0.91 -0.06; Mo(s) 2.43 0.54 -0.04; H(l) -0.54 3.00 1.92; H(l) 3.30 -1.04 2.18; H(l) -2.99 -0.06 2.24"}}, "notes": ["Some of the clean face's values are from a cell of another width."], "doubts": ["The barrier to getting through the layer from the gas has no estimate here, and may be what limits this step."], "run_times": ["a search for a fragment's layers with the learned potential PET-MAD (225 atoms): 6,111 s on 16 vCPUs (AMD EPYC).", "anneals by molecular dynamics, and relaxations with a learned potential, and not DFT (169 atoms): 160 s on one shared H100.", "relaxations with a learned potential, and not DFT (169 atoms): 2 s on one shared H100.", "rev-vdW-DF2 relaxation of a slab in our DFT code, 5 runs (169 atoms): 235 to 1,269 s each on 16 vCPUs (AMD EPYC, Intel Xeon).", "rev-vdW-DF2 single point on a slab in our DFT code, with a search for lower electronic states, 3 runs (169 to 175 atoms): 89 to 1,796 s each on 16 vCPUs (AMD EPYC, Intel Xeon).", "a search for a fragment's poses with the learned potential PET-MAD (105 atoms): 317 s on 16 vCPUs (Intel Xeon).", "a search for a step's saddles with the learned potential PET-MAD, 2 runs (105 to 175 atoms): 922 to 3,684 s each on 16 vCPUs (AMD EPYC, Intel Xeon).", "a search for a fragment's poses among spectators with the learned potential PET-MAD (175 atoms): 1,280 s on 16 vCPUs (Intel Xeon).", "rev-vdW-DF2 search for a saddle and its ends in our DFT code, with the learned potential PET-MAD choosing the steps (175 atoms): 2,343 s on 16 vCPUs (AMD EPYC).", "r²SCAN+rVV10 single point on a slab in our DFT code, with a search for lower electronic states, 2 runs (169 to 175 atoms): 481 to 784 s each on 16 vCPUs (Intel Xeon).", "optB88-vdW single point on a slab in our DFT code, with a search for lower electronic states, 2 runs (169 to 175 atoms): 103 to 112 s each on 16 vCPUs (AMD EPYC, Intel Xeon).", "RPBE single point on a slab in our DFT code, with a search for lower electronic states, 2 runs (169 to 175 atoms): 64 to 87 s each on 16 vCPUs (Intel Xeon).", "rev-vdW-DF2 force constants of an adsorbate by finite differences in our DFT code (175 atoms): 1,462 s on 16 vCPUs (AMD EPYC)."]}